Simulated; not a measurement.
{"formula": "WPt6Ga", "space_group": "P4/mmm", "property": "magnetic ground state among collinear orders", "method": {"name": "r²SCAN", "program": "dft", "known_error": "On metals with no moment on V to Ni or in an f shell in our tests, it told rightly whether a magnet has a net moment or is an antiferromagnet in 4 of 7, gave moments to 7 of 18 that have no magnetic order, and made weak magnets' moments several times too large. Its competing phases and elements may have used any of our builds. Put on one zero, their energies agreed within 0.13 meV per atom in nine of ten, but about one magnetic run in fifty ended in another state."}, "notes": ["The moments are spins alone, and a site's is that within a sphere whose radius is about 0.4 of its atom's shortest bond."], "caution": "Some of these results are doubtful; see the notes after them.", "values": {"magnetic_order": "antiferromagnetic", "kind_of_order_is_decided_in_this_method": true, "net_moment_μB_per_formula_unit": 0.0, "site_moments_μB": {"W": [0.4, -0.4]}}, "structure": {"cell": {"a": 3.924, "c": 7.885}, "sites": [["W", "1a", 0, 0, 0], ["Pt", "1c", 0.5, 0.5, 0], ["Pt", "1d", 0.5, 0.5, 0.5], ["Pt", "4i", 0, 0.5, 0.2442], ["Ga", "1b", 0, 0, 0.5]], "relaxed_in": "r²SCAN", "starting_structure": "a calculated one from the Alexandria database"}, "ground_state": {"method": "r²SCAN", "program": "dft", "energy_above_hull_meV_per_atom": 60}, "notes_on_the_results": {"notes": ["Spins are parallel out to 7.85 Å, and opposed in all of the W–W pairs at 7.88 Å and in none at 8.77 Å. The spins form alternating (001) layers, 7.9 Å apart. Only some starts reach its moments, and DFT often gives such a metal moments that the real one lacks, so this one's may not be real.", "This is the lowest state found from nine collinear starts. With the two compared states relaxed and with the full k-points, this state lies 9.1 meV per W below the state without moments.", "Its bands and formation energy have no values with spin–orbit coupling, since the further runs for that didn't find the crystal's magnetic state again.", "The sizes of their spin moments in μB with the coupling, and in brackets without it, are: net 0.00 (0.11) per formula unit.", "The ground state leaves out spin–orbit coupling, which is strong on W, and can change or remove the moments, and with them the order and any gap."]}}